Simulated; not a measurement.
{"film": "fluorosilicate glass (SiOF) with 7% F", "guest": "Cu", "method": "Plane-wave PAW DFT in our DFT code, at Γ, in fixed periodic cells with one added atom of the guest. Many starts were proposed by a learned potential, and r²SCAN found every structure here, with a cutoff of 330 eV, coarse grids and a held total spin. Energies are single points at those structures, with a free spin and the program's search for lower electronic states, in r²SCAN, r²SCAN+rVV10 and PBEsol at 570 eV, and in HSE06 and DD-PBE0 at 510 eV. (The cutoffs are smooth, and the program's warnings quote their upper ends, 10% higher.) Another method may prefer another site, spin or path than r²SCAN's. DD-PBE0 is PBE0 with 1/ε∞ of exact exchange, here 0.48. A full shell with a wide gap was tested for a magnetic state only in r²SCAN. There is no spin–orbit coupling, and no thermal or zero-point term. A cell's highest filled and lowest empty Kohn–Sham levels are given where they lie at the guest, shifted for its images, which can put them outside the gap.", "cells": "The film is modelled by 5 periodic cells, with no surface, which were chosen from 12 for a low energy and a wide gap. Each was built from chosen groups, with no dangling bond, by Wooten, Winer and Weaire's bond switching on our own rough springs, at a chosen 2.1 g/cm³, so its chemistry is assumed, and a deposited film has more defects. The learned potential PET-MAD-S 1.6 then relaxed each, with or without a brief anneal, and kept whichever of 50 or more local disturbances lowered it, and r²SCAN+rVV10 relaxed it to zero stress. This record uses 3 of them.", "check_against_measurements": "We found no measured energy of solution or charge level to check these against. Ten ions' bonds in silica, two silicate glasses and As₂Se₃ were a mean of 3.7% from those in X-ray absorption, and mostly too long, which missed our mark of 3%. The measured ions have compensating charges nearby, which these lack, and six are in a glass of another composition.", "known_errors": "Cells scatter by a median 0.14 eV, and in 10 trials another seed's first search moved the stablest energy by a mean of 0.15 eV (each about 6% of a typical one), and at worst by 0.65 eV. In cells four times as large, 9 energies at charge +1 moved by a mean of 0.02 eV (about 1%), 16 at +2 by 0.10 eV (2%), and 10 at higher charges by 0.25 eV (5%), and at worst by 0.53 eV. About a tenth of charged sites have a potential that is centred away from the guest, and can be further off. VASP's r²SCAN, at the same structures, differed from 21 energies of solution by a mean of 0.04 eV (1.5%). A search twice as hard found a site over 0.1 eV lower for 16 of 81 charges, and ended that much higher for 3. Real films have rarer and deeper sites, and other defects, than a few small cells do, and their density may differ.", "film_alone": {"atoms_in_a_cell": {"Si": 36, "F": 8, "O": 68}, "density_g_per_cm3": 2.2, "r²SCAN_permittivity_at_Γ_as_a_median_of_three_cells": {"static": 3.58, "optical": 2.07}, "gap_at_Γ_eV": {"r²SCAN": 6.57, "r²SCAN+rVV10": 6.45, "PBEsol": 5.86, "HSE06": 7.68, "DD-PBE0": 10.86}}, "definitions": "An energy of solution is that of moving one atom from its own crystal (fcc Cu, relaxed in each semilocal method on a dense mesh), or from the vacuum, to the lowest site found in a cell. Any electrons go to or from the middle of that method's gap. A real contact sets another Fermi level, and each eV higher adds the charge × 1 eV, so a negative energy needn't mean that the metal dissolves. A charge is the whole cell's, and needn't be the guest's oxidation state. Its images are corrected by Kumagai and Oba's scheme. Charges from −1 to +2 were tried. A learned potential relaxed over 100 starts in a cell, in its voids and its bonds, and at each charge r²SCAN relaxed the lowest few and some others. The guest replaces no atom, so a slow reaction with the film could end lower. A charge has values only if r²SCAN leaves no loose electron, hole or spin in the film in at least half of the cells, though the film's own bonds may take up or give a pair of electrons. A level under 0 or over the gap lies in a band. Two of the film's atoms count as bonded up to 0.33 Å over their covalent radii's sum, unless both are Si, Ge, B or P and they share two or more N, O or C neighbours. A bond is listed as broken or made only if their distance also changes by over 0.5 Å, and a metal's contacts with metals, Si or Ge aren't listed.", "stablest_charge_at_mid-gap": {"r²SCAN": "+1", "r²SCAN+rVV10": "+1", "PBEsol": "+1", "HSE06": "+1", "DD-PBE0": "+1"}, "its_mean_energy_of_solution_eV": {"from_its_crystal": {"r²SCAN": 2.13, "r²SCAN+rVV10": 2.06, "PBEsol": 2.27}, "from_the_free_atom": {"r²SCAN": -1.77, "r²SCAN+rVV10": -2.07, "PBEsol": -1.81, "HSE06": -1.58, "DD-PBE0": -1.98}}, "references'_moments_μB": {"the_free_atom": 1.0}, "mean_charge_levels_over_the_valence_edge_eV": {"r²SCAN": {"+2/+1": 0.17, "+1/−1": 4.57}, "r²SCAN+rVV10": {"+2/+1": 0.19, "+1/−1": 4.54}, "PBEsol": {"+2/+1": -0.25, "+1/−1": 4.1}, "HSE06": {"+2/+1": 0.95, "+1/−1": 5.56}, "DD-PBE0": {"+2/+1": 3.3, "+1/0": 7.71, "0/−1": 7.81}}, "methods_agree_on": {"the_stablest_charge": true, "the_sign_from_its_crystal": true, "the_sign_from_the_free_atom": true}, "by_charge": {"−1": {"mean_from_its_crystal_eV": {"r²SCAN": 4.68, "r²SCAN+rVV10": 4.7, "PBEsol": 4.61}, "mean_from_the_free_atom_eV": {"r²SCAN": 0.79, "r²SCAN+rVV10": 0.57, "PBEsol": 0.54, "HSE06": 1.86, "DD-PBE0": 2.68}, "r²SCAN_lowest_sites": {"cell 2": {"from_its_crystal_eV": 4.83, "charge_correction_in_that_eV": 0.43, "film's_bonds_changed": {"broken": {"Si–O": 1}}, "neighbours_Å": "O 1.85, Si 2.13", "guest's_Bader_charge_e": 0.18, "cell's_moment_μB": 0, "highest_filled_level": {"over_the_film's_valence_edge_eV": 4.59, "share_on_the_guest": 0.68}}, "cell 3": {"from_its_crystal_eV": 4.42, "charge_correction_in_that_eV": 0.35, "film's_bonds_changed": {"broken": {"Si–F": 1}, "made": {"Si–F": 1}}, "neighbours_Å": "O 2.06, Si 2.17, F 2.26", "guest's_Bader_charge_e": 0.2, "cell's_moment_μB": 0, "highest_filled_level": {"over_the_film's_valence_edge_eV": 4.3, "share_on_the_guest": 0.78}, "atoms_within_3.6_Å_of_the_guest_xyz": "O 0.90 -1.85 -0.10; Si -1.74 1.25 -0.31; F -1.38 -1.63 -0.73; O 3.01 -0.33 0.21; Si -0.37 -3.00 -0.47; Si 2.53 -1.82 -0.26; O -2.37 1.05 -1.84; O -3.08 0.73 0.57; O 2.16 1.22 2.14; F -0.53 -0.29 3.26; O -1.79 2.91 -0.16"}}}, "0": {"mean_from_its_crystal_eV": {"r²SCAN": 3.6, "r²SCAN+rVV10": 3.57, "PBEsol": 3.82}, "mean_from_the_free_atom_eV": {"r²SCAN": -0.29, "r²SCAN+rVV10": -0.56, "PBEsol": -0.25, "HSE06": 0.21, "DD-PBE0": 0.3}, "r²SCAN_lowest_sites": {"cell 1": {"film's_bonds_changed": "none", "neighbours_Å": "O 2.16", "guest's_Bader_charge_e": 0.1, "cell's_moment_μB": 1.0, "guest's_Hirshfeld_moment_μB": 0.67, "highest_filled_level": {"over_the_film's_valence_edge_eV": 4.27, "share_on_the_guest": 0.69}, "lowest_empty_level": {"over_the_film's_valence_edge_eV": 5.58, "share_on_the_guest": 0.57}, "atoms_within_3.6_Å_of_the_guest_xyz": "O 2.04 -0.70 0.15; Si 2.30 -1.94 -0.91; Si 2.58 -0.65 1.70; O 1.36 -0.90 2.72; O 0.83 2.45 -1.99; O 1.27 -3.10 -0.48; O -0.38 3.10 1.43; O 2.44 2.45 0.05; F -2.80 1.52 -1.36; O 2.05 -1.44 -2.41; O -1.03 -2.85 -1.79; O -0.97 0.93 -3.29"}, "cell 2": {"from_its_crystal_eV": 3.59, "film's_bonds_changed": "none", "neighbours_Å": "O 2.19", "guest's_Bader_charge_e": 0.11, "cell's_moment_μB": 1.0, "guest's_Hirshfeld_moment_μB": 0.64, "highest_filled_level": {"over_the_film's_valence_edge_eV": 4.26, "share_on_the_guest": 0.67}, "lowest_empty_level": {"over_the_film's_valence_edge_eV": 5.52, "share_on_the_guest": 0.55}, "atoms_within_3.6_Å_of_the_guest_xyz": "O -1.56 -0.23 -1.52; O -1.47 -0.34 2.50; O -1.27 2.40 -1.43; Si -1.46 -1.69 -2.25; Si -2.13 1.20 -2.11; O 2.88 -1.48 -0.03; O 1.10 1.93 -2.45; O -1.38 -2.86 -1.14; O 1.00 -3.30 -0.20; Si 0.21 3.02 -1.69; O 1.02 -1.08 3.20; O 0.89 3.42 -0.29"}, "cell 3": {"from_its_crystal_eV": 3.63, "film's_bonds_changed": "none", "neighbours_Å": "O 2.23", "guest's_Bader_charge_e": 0.12, "cell's_moment_μB": 1.0, "guest's_Hirshfeld_moment_μB": 0.61, "highest_filled_level": {"over_the_film's_valence_edge_eV": 4.29, "share_on_the_guest": 0.65}, "lowest_empty_level": {"over_the_film's_valence_edge_eV": 5.56, "share_on_the_guest": 0.54}, "atoms_within_3.6_Å_of_the_guest_xyz": "O 1.51 0.20 -1.63; O 1.36 2.43 -0.44; O 0.95 0.14 2.92; O 1.45 -2.40 -1.34; Si 2.29 1.61 -1.47; O -2.90 -1.21 -0.69; Si 1.96 -1.23 -2.31; O -2.98 0.13 1.55; O 0.11 -3.32 0.67; F -1.41 -1.56 -2.77; Si 1.59 -3.14 0.09; O -1.39 2.22 2.38; O 3.09 0.86 1.50; Si -3.20 -1.33 0.89"}}}, "+1": {"mean_from_its_crystal_eV": {"r²SCAN": 2.13, "r²SCAN+rVV10": 2.06, "PBEsol": 2.27}, "mean_from_the_free_atom_eV": {"r²SCAN": -1.77, "r²SCAN+rVV10": -2.07, "PBEsol": -1.81, "HSE06": -1.58, "DD-PBE0": -1.98}, "r²SCAN_lowest_sites": {"cell 1": {"charge_correction_in_that_eV": 0.43, "film's_bonds_changed": "none", "neighbours_Å": "O 1.87, O 1.88", "guest's_Bader_charge_e": 0.72, "cell's_moment_μB": 0, "highest_filled_level": {"over_the_film's_valence_edge_eV": 0.55, "share_on_the_guest": 0.88}, "lowest_empty_level": {"over_the_film's_valence_edge_eV": 5.0, "share_on_the_guest": 0.36}, "atoms_within_3.6_Å_of_the_guest_xyz": "O 1.19 -0.42 1.37; O -1.29 0.08 -1.36; Si -2.26 -1.27 -1.28; Si 1.64 -2.06 1.41; O -1.29 -2.52 -1.08; O 0.49 -2.93 0.74; Si 2.02 0.79 2.21; O 1.89 2.10 1.30; Si -1.28 1.32 -2.51; O -0.50 2.57 -1.88; F -3.17 -1.06 -0.01"}, "cell 2": {"from_its_crystal_eV": 2.09, "charge_correction_in_that_eV": 0.42, "film's_bonds_changed": "none", "neighbours_Å": "O 1.92, O 1.92", "guest's_Bader_charge_e": 0.74, "cell's_moment_μB": 0, "highest_filled_level": {"over_the_film's_valence_edge_eV": 0.73, "share_on_the_guest": 0.89}, "lowest_empty_level": {"over_the_film's_valence_edge_eV": 4.87, "share_on_the_guest": 0.38}, "atoms_within_3.6_Å_of_the_guest_xyz": "O -0.18 0.09 -1.91; O -0.10 -0.06 1.92; O -2.27 -1.28 1.05; Si -1.78 -0.27 2.19; O -0.01 -2.52 -1.60; Si -0.08 -1.38 -2.73; Si -0.72 1.55 -2.56; O 0.15 2.69 -1.82; Si 1.08 0.08 3.12; O -2.51 1.15 2.19; O -2.37 2.67 0.14"}, "cell 3": {"from_its_crystal_eV": 2.22, "charge_correction_in_that_eV": 0.43, "film's_bonds_changed": "none", "neighbours_Å": "O 1.88, O 1.90, O 2.51", "guest's_Bader_charge_e": 0.73, "cell's_moment_μB": 0, "highest_filled_level": {"over_the_film's_valence_edge_eV": 0.97, "share_on_the_guest": 0.86}, "atoms_within_3.6_Å_of_the_guest_xyz": "O -0.37 1.50 1.06; O -0.06 -1.39 -1.30; O 2.33 -0.86 0.36; O 0.48 -2.57 0.97; Si -0.19 2.80 0.00; Si -0.16 -2.85 -0.49; O -1.52 0.46 -2.46; Si -0.89 -0.97 -2.71; Si -0.72 1.31 2.69; O 1.33 2.81 -0.51; Si 2.00 -2.10 1.34; O -1.20 2.71 -1.24; O 2.79 0.91 -1.51; O -1.84 0.14 2.82; Si 3.35 -0.43 -0.85; O 0.64 0.91 3.42"}}}, "+2": {"mean_from_its_crystal_eV": {"r²SCAN": 5.25, "r²SCAN+rVV10": 5.09, "PBEsol": 5.45}, "mean_from_the_free_atom_eV": {"r²SCAN": 1.35, "r²SCAN+rVV10": 0.96, "PBEsol": 1.37, "HSE06": 1.31, "DD-PBE0": 0.15}, "r²SCAN_lowest_sites": {"cell 1": {"charge_correction_in_that_eV": 1.75, "film's_bonds_changed": "none", "neighbours_Å": "O 1.94, O 1.96, O 2.01, O 2.06", "guest's_Bader_charge_e": 1.27, "cell's_moment_μB": 1.0, "guest's_Hirshfeld_moment_μB": 0.69, "lowest_empty_level": {"over_the_film's_valence_edge_eV": -0.78, "share_on_the_guest": 0.69}, "atoms_within_3.6_Å_of_the_guest_xyz": "O 0.01 1.06 -1.62; O 0.37 1.46 1.25; O 0.11 -1.36 1.47; O -0.82 -1.73 -0.74; Si -1.12 -2.28 0.80; O 2.66 0.60 0.34; O 1.16 -1.15 -2.29; Si 2.00 1.23 1.68; O -1.87 0.54 2.26; Si 1.00 0.37 -2.83; Si -0.96 1.87 2.23; Si 0.20 -2.39 -1.91; Si -1.08 2.36 -1.83; O -2.28 2.09 -0.80; Si 0.99 -1.26 2.91; O -2.52 -1.78 1.31; O 1.89 0.07 2.80"}, "cell 2": {"from_its_crystal_eV": 5.27, "charge_correction_in_that_eV": 1.8, "film's_bonds_changed": "none", "neighbours_Å": "O 1.98, O 2.01, O 2.03, O 2.03, F 2.27", "guest's_Bader_charge_e": 1.29, "cell's_moment_μB": 1.0, "guest's_Hirshfeld_moment_μB": 0.69, "lowest_empty_level": {"over_the_film's_valence_edge_eV": -0.81, "share_on_the_guest": 0.68}, "atoms_within_3.6_Å_of_the_guest_xyz": "O -1.34 0.78 1.22; O 0.41 -1.74 0.93; O 0.03 0.98 -1.77; O 1.29 -0.99 -1.21; F -1.68 -1.15 -1.00; Si 1.29 -2.39 -0.34; Si 0.88 -0.19 -2.60; O -2.15 2.01 -1.03; Si -2.63 1.63 0.45; Si -0.75 -2.40 1.95; Si -1.55 0.30 2.85; Si -1.11 2.14 -2.24; O -1.05 -1.21 3.00; O -2.04 -2.67 1.02; Si -2.56 -2.42 -0.48"}, "cell 3": {"from_its_crystal_eV": 5.31, "charge_correction_in_that_eV": 1.73, "film's_bonds_changed": "none", "neighbours_Å": "O 1.99, O 2.00, O 2.03, O 2.08, O 2.22", "guest's_Bader_charge_e": 1.27, "cell's_moment_μB": 1.0, "guest's_Hirshfeld_moment_μB": 0.69, "lowest_empty_level": {"over_the_film's_valence_edge_eV": -0.8, "share_on_the_guest": 0.69}, "atoms_within_3.6_Å_of_the_guest_xyz": "O -1.50 0.99 0.86; O 1.59 -0.98 -0.70; O 1.63 1.05 0.59; O -0.91 -1.37 1.27; O -0.21 -0.20 -2.21; Si -1.84 -0.20 2.01; Si 2.76 0.01 -0.01; Si 1.20 -1.04 -2.34; O -1.70 1.81 -1.54; Si -2.63 1.66 -0.25; Si -1.17 1.02 -2.85; Si 1.70 2.27 1.75; Si -1.22 -2.98 0.95; O -1.71 -3.06 -0.57; O 0.72 1.84 2.95"}}}}, "run_times": ["the guest's starting places, by geometry alone, 3 runs: 9 s each on 4 vCPUs (AMD EPYC).", "relaxations with a learned potential, and not DFT, 24 runs (113 atoms): 5 to 23 s each on one shared H100.", "relaxations at each charge, in r²SCAN at the searches' cutoff, in our DFT code, 3 runs (113 atoms): 86 to 97 s each on one H200.", "single points in r²SCAN, then r²SCAN+rVV10, then PBEsol, with the search for lower states, in our DFT code, 15 runs (112 to 113 atoms): 63 to 252 s each on 8 vCPUs (AMD EPYC, Intel Xeon).", "single points in HSE06, then DD-PBE0, with the search for lower states, in our DFT code, 15 runs (112 to 113 atoms): 13 to 35 s each on one H200.", "relaxations at each charge, in r²SCAN at the searches' cutoff, in our DFT code (113 atoms): 458 s on 4 vCPUs (Intel Xeon).", "relaxations of the film with the guest taken out, in r²SCAN at the searches' cutoff, in our DFT code, 3 runs (112 atoms): 293 to 412 s each on 4 vCPUs (AMD EPYC).", "the free atom in r²SCAN, in our DFT code (1 atoms): 21 s on 8 vCPUs (AMD EPYC).", "the free atom in r²SCAN+rVV10, in our DFT code (1 atoms): 31 s on 8 vCPUs (AMD EPYC).", "the free atom in PBEsol, in our DFT code (1 atoms): 10 s on 8 vCPUs (AMD EPYC).", "the free atom in HSE06, in our DFT code (1 atoms): 35 s on 8 vCPUs (AMD EPYC).", "the free atom in DD-PBE0, in our DFT code (1 atoms): 70 s on 8 vCPUs (AMD EPYC).", "the guest's own crystal, relaxed in r²SCAN, in our DFT code (1 atoms): 8 s on 8 vCPUs (AMD EPYC).", "the guest's own crystal, relaxed in r²SCAN+rVV10, in our DFT code (1 atoms): 10 s on 8 vCPUs (AMD EPYC).", "the guest's own crystal, relaxed in PBEsol, in our DFT code (1 atoms): 7 s on 8 vCPUs (AMD EPYC)."]}